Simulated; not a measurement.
{"formula": "Cs2ScInI6", "space_group": "Fm-3m", "property": "refractive index and optical absorption", "method": {"name": "r²SCAN+rVV10 by independent particles, moved to HSE06's gap, without excitons, local fields, phonons or spin–orbit coupling", "program": "dft", "known_error": "In our tests on 54 crystals with direct gaps over 1.2 eV, it missed the refractive index measured below the gap by 3% on average, while Abbe numbers were about a quarter too high, and absorption near the edge was often only half the measured."}, "notes": ["If p, d or f levels of I form a band edge, spin–orbit coupling mixes them, which can brighten a weak or forbidden transition, though not one that parity forbids.", "The onsets share the error of HSE06's gap. In our tests on 31 oxides and halides of Zn, Cd, Ga, In, Ge, Sn or Sb, HSE06's gap was nearly always narrower than the measured one, by 0.55 eV on average.", "The remaining notes are on the crystal's structure and ground state.", "The gap of a halide in r²SCAN+rVV10 is typically 25 to 35% too narrow, by our tests."], "caution": "Some of these results are doubtful; see the notes after them.", "values": {"refractive_index_at_long_wavelengths": 2.12, "electronic_permittivity": 4.48, "refractive_index_at_589_nm": 2.29, "abbe_number": null, "onset_of_direct_absorption_at_1_per_μm_eV": 2.69, "onset_above_band_gap_eV": 0.14, "onset_of_direct_absorption_at_10_per_μm_eV": 3.21, "direct_absorption_at_589_nm_per_μm": 0, "efficiency_of_an_ideal_solar_cell_0.5_μm_thick_by_direct_absorption_percent": 8.0}, "structure": {"cell": {"a": 12.206}, "sites": [["Cs", "8c", 0.25, 0.25, 0.25], ["Sc", "4a", 0, 0, 0], ["In", "4b", 0.5, 0.5, 0.5], ["I", "24e", 0.2355, 0, 0]], "relaxed_in": "r²SCAN+rVV10", "starting_structure": "a calculated one from the Materials Project"}, "ground_state": {"method": "r²SCAN+rVV10", "program": "dft", "energy_above_hull_meV_per_atom": 46, "magnetic_order": "none"}, "notes_on_the_results": {"notes": ["Every transition is moved up by 0.67 eV, which makes the least direct gap 2.55 eV, as in HSE06. That is also its band gap.", "The transition across r²SCAN+rVV10's least direct gap, at L, is weak: its Kane energy 2|p|²/m is 0.05 eV, as a mean over polarisations. The first transition at that point whose mean Kane energy is 1 eV or more lies 0.62 eV higher.", "Up to 10 eV, the mean ε₂, smoothed by 0.1 eV, has 6 peaks, of which the lowest in energy and the most prominent are 6.0 at 3.5 eV, 5.7 at 4.1 eV, 3.7 at 6.0 eV and 5.7 at 7.2 eV.", "The index rises by 0.1965 from 656 to 486 nm, for an Abbe number of 6.6, which doesn't count, since the crystal absorbs at or near those wavelengths.", "Sunlight (AM1.5G) offers 5.6 mA/cm² above the band gap of 2.55 eV, of which a film 500 nm thick on a mirror, with no reflection at its front, absorbs 3.9. With only the radiative loss of a perfect absorber with that gap, a film's efficiency would be 8.0%.", "Spin–orbit coupling, which is left out, narrows the least direct gap by 0.06 eV, and may move the onsets by as much."]}, "run_times": {"this_property": ["HSE06 single point with band energies (10 atoms, 3×3×3 k-mesh, bands at 4 k-points): 17 s on 16 vCPUs (Intel Xeon).", "r²SCAN+rVV10 single point with independent-particle optics (10 atoms, 4×4×4 k-mesh, 152 bands, k·p interpolation between the k-points): 56 s on 4 vCPUs (Intel Xeon).", "r²SCAN+rVV10 single point with independent-particle optics (10 atoms, 4×4×4 k-mesh, 1 k-point for the optics, 29 empty bands): 35 s on 4 vCPUs (Intel Xeon).", "Together these used 11 vCPU-minutes."]}}